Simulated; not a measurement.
{"formula": "BaAl2Si2", "space_group": "Cmcm", "property": "electric field gradients and quadrupole couplings", "method": {"name": "r²SCAN", "program": "dft", "known_error": "In our tests on 74 crystals, 83 quadrupole couplings of various elements lay typically 10% from the measured ones, and within 25% four times in five, though small ones can be far off."}, "notes": ["The gradients are for atoms at rest. Vzz is the tensor's principal value of largest size. A coupling is the size of eQVzz/h, for the isotope's tabulated quadrupole moment Q (Stone, IAEA, INDC(NDS)-0833, 2021).", "The remaining notes are on the crystal's structure and ground state.", "A real form can lie above another if it is made at high pressure or temperature. DFT can also misrank two forms, as r²SCAN puts rutile above anatase, and hcp Co above bcc."], "caution": "Some of these results are doubtful; see the notes after them.", "values": {"sites": {"Ba": {"Vzz_1e21_V_per_m2": -4.15, "asymmetry": 0.04, "isotope": "137Ba", "quadrupole_coupling_size_MHz": 23.7, "highest_NQR_line_MHz": 11.9}, "Al": {"Vzz_1e21_V_per_m2": 0.97, "asymmetry": 0.26, "Vzz_axis": "at 78° to its shortest bond (to Si)", "isotope": "27Al", "quadrupole_coupling_size_MHz": 3.42, "highest_NQR_line_MHz": 1.01}, "Si": {"Vzz_1e21_V_per_m2": 1.73, "asymmetry": 0.34}}}, "structure": {"cell": {"a": 4.323, "b": 10.796, "c": 10.269}, "sites": [["Ba", "4c", 0, 0.0854, 0.25], ["Al", "8f", 0, 0.3783, 0.0338], ["Si", "8f", 0, 0.2005, 0.6331]], "relaxed_in": "r²SCAN", "starting_structure": "a calculated one from the Materials Project"}, "ground_state": {"method": "r²SCAN", "program": "dft", "energy_above_hull_meV_per_atom": 64, "magnetic_order": "none"}, "notes_on_the_results": {"notes": ["By Löwdin's projections, Al's p orbital along the axis of Vzz holds 0.65 electrons, and the two across it 0.70 each on average. These counts move charge from anions to cations, so they compare only between sites with like neighbours, and to about 0.03 electron. In our tests an imbalance of under 0.2 electron followed the gradient poorly.", "At Ba and Si, a coarser mesh of k-points may change the gradient by up to a quarter, or by 0.04 × 10²¹ V/m² where it is small.", "The remaining notes are on the crystal's structure and ground state.", "The crystal lies 64 meV per atom above another structure of this formula, a measured one (COD 4308097) in space group Pnma."]}, "run_times": {"this_property": ["r²SCAN single point with electric field gradients, 2 runs (10 atoms): 12 s (1,800 k-points) and 13 s (864 k-points) on 16 vCPUs (AMD EPYC).", "r²SCAN single point (10 atoms, 384 k-points): 18 s on 4 vCPUs (AMD EPYC).", "Together these used 7.9 vCPU-minutes."]}}